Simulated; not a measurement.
{"material": "amorphous Ti₅₆Ge₃₁Al₇La₆ oxide", "family": "optical oxide films and glasses", "design": {"base": "Ti", "second": "Ge", "second_percent": 31, "third": "Al", "third_percent": 7, "fourth": "La", "fourth_percent": 6}, "nominal_atomic_percent": {"Al": 2.39, "Ge": 10.56, "La": 2.04, "O": 65.93, "Ti": 19.08}, "method": "One cell of this glass, which learned potentials quenched from the melt and DFT then relaxed. One cell's values scatter about the glass's. Springs kept the hot anions from pairing. So fast a quench leaves more disorder than a real glass has, and the composition may really crystallise or unmix. VASP then calculated the cells in r²SCAN+rVV10 at one k-point, without spin. A cell counts as relaxed if no force is over 0.15 eV/Å. A learned potential proposes how the ions follow a strain or a field, and directions in which it slides are pinned. That can leave one cell's modulus a fifth too high. The moduli are Voigt's averages, an upper bound. Neighbours are counted within 1.32 times the cation's usual distance to its three nearest anions, and their means are over the cations. The mean bond length averages each kind of bond's median. The formation energy is from the elements' crystals and molecules, whose runs had their own cutoff and k-meshes, with no correction. The electrons' responses are plain r²SCAN's. The spectrum is of independent electrons on a finer mesh, with the empty bands raised by HSE06's shift. Tauc's line is fitted where α is 30,000 to 200,000 per cm, and no gap is given where it ends well below the cells' lowest transitions. The index is at 633 nm, from ε∞ in a finite field, with that spectrum's dispersion.", "check_against_measurements": {"summary": "Against measurements on dense films and bulk glasses of oxides and oxynitrides, this method's mean error, and its root-mean-square error in a change, were: density 1% low and 5% (45 cases); Young's modulus 18% low and 21% (29 cases); index 1% high and 3% (34 cases); dielectric constant κ 3% low and 37% (76 cases); Tauc gap 13% low and 23% (31 cases, and 1 with no value). Over amorphous materials of all sorts, they were 1% high and 2% for 50 bond lengths, and 1% high and 13% for 53 coordination numbers. No formation energy or thermal conductivity was compared.", "properties": {"density": {"bar": "met", "least_change_taken_as_resolved": "12%"}, "Young's modulus": {"bar": "missed, with an error in a change of 21% (23% among films), against a bar of 11% and 64% for predicting no change", "least_change_taken_as_resolved": "26%"}, "refractive index": {"bar": "missed, with an error in a change of 4.1% among films, against a bar of 3.5% and 19% for predicting no change", "least_change_taken_as_resolved": "7%"}, "dielectric constant κ": {"bar": "missed, with an error in a change of 37% (45% among films), against a bar of 15% and 90% for predicting no change", "least_change_taken_as_resolved": "57%"}, "Tauc gap": {"bar": "missed, with an error in a change of 23%, against a bar of 9% and 39% for predicting no change", "least_change_taken_as_resolved": "26%"}, "mean bond length": {"bar": "missed, with an error in a change of 2.7% among films, against a bar of 2% and 22% for predicting no change", "least_change_taken_as_resolved": "4%"}, "mean coordination number": {"bar": "missed, with an error in a change of 13% (15% among films), against a bar of 10% and 69% for predicting no change", "least_change_taken_as_resolved": "17%"}}}, "atoms_in_the_cell": {"Al": 2, "Ge": 11, "La": 2, "O": 66, "Ti": 19}, "density_g_per_cm3": 4.259, "youngs_modulus_gpa": 111.39, "mean_coordination": 5.5, "mean_bond_length_angstrom": 1.97, "formation_energy_ev_per_atom": -2.793, "static_dielectric_constant": 18.518, "refractive_index": 2.128, "tauc_gap_ev": 4.003, "bulk_modulus_gpa": 90.826, "shear_modulus_gpa": 42.988, "electronic_dielectric_constant": 4.318, "hse06_gap_between_levels_at_gamma_ev": 4.032, "failures": [], "structure_from_the_learned_potential": {"cubic_cell_side_angstrom": 10.63, "positions_angstrom": {"Al": [[3.691, 3.216, 9.579], [3.638, 0.718, 8.382]], "Ge": [[8.647, 3.235, 8.979], [1.367, 9.759, 9.168], [9.571, 6.653, 4.965], [2.772, 3.237, 6.431], [7.59, 5.83, 7.514], [8.504, 1.21, 5.44], [5.111, 1.568, 0.731], [9.958, 6.95, 0.809], [6.398, 4.603, 10.398], [10.384, 9.091, 2.845], [1.133, 6.483, 9.294]], "La": [[2.403, 0.323, 4.729], [7.929, 4.136, 2.706]], "O": [[6.812, 6.388, 3.407], [5.368, 3.181, 10.379], [4.56, 6.686, 4.449], [0.174, 7.164, 6.098], [3.486, 2.627, 4.912], [7.633, 9.61, 9.147], [3.618, 4.275, 2.644], [0.67, 8.074, 8.658], [8.963, 9.183, 6.829], [10.53, 5.755, 10.318], [4.807, 0.646, 4.053], [3.923, 1.387, 10.046], [1.404, 4.29, 5.688], [7.459, 1.919, 9.045], [5.481, 10.595, 8.504], [6.906, 0.704, 6.157], [8.971, 1.825, 1.848], [5.986, 6.05, 6.654], [9.874, 5.161, 4.106], [4.335, 9.101, 0.259], [3.871, 1.779, 1.981], [1.415, 2.004, 6.519], [5.807, 8.778, 6.059], [9.409, 8.29, 10.51], [6.652, 8.075, 0.726], [8.583, 6.971, 8.341], [2.377, 6.702, 10.543], [3.627, 2.572, 7.888], [3.155, 7.205, 7.265], [6.364, 8.744, 3.642], [2.975, 9.158, 2.671], [8.038, 6.384, 5.741], [10.302, 10.351, 8.914], [6.007, 5.276, 1.309], [8.088, 4.06, 10.503], [3.843, 0.141, 6.627], [0.469, 7.737, 1.925], [9.892, 0.246, 4.759], [5.203, 7.901, 8.57], [2.471, 3.736, 0.12], [8.644, 6.393, 1.788], [8.871, 2.588, 4.419], [1.22, 5.407, 7.963], [3.54, 4.901, 6.599], [9.198, 8.077, 3.987], [6.349, 2.203, 2.104], [5.79, 4.057, 3.807], [3.566, 6.73, 2.112], [1.008, 10.111, 6.701], [1.813, 0.891, 8.845], [8.647, 9.511, 2.09], [3.07, 9.494, 8.583], [6.293, 0.217, 0.641], [1.001, 5.027, 2.077], [8.296, 4.218, 7.554], [3.291, 8.751, 5.304], [3.968, 4.977, 9.196], [6.361, 5.553, 8.953], [0.902, 2.696, 3.489], [1.883, 6.252, 4.363], [1.622, 9.443, 0.236], [7.465, 0.466, 3.826], [9.086, 1.318, 7.112], [0.404, 0.099, 2.493], [10.298, 2.745, 8.965], [0.964, 8.915, 4.212]], "Ti": [[10.458, 9.193, 5.844], [4.553, 6.04, 7.968], [2.537, 5.098, 1.196], [2.877, 8.411, 0.978], [6.223, 7.206, 5.043], [7.477, 7.918, 2.257], [10.21, 1.535, 3.241], [0.287, 1.375, 7.864], [4.602, 2.621, 3.421], [1.943, 6.035, 6.379], [7.231, 0.431, 8.077], [4.086, 8.973, 7.088], [6.024, 10.249, 4.756], [9.216, 8.655, 8.734], [2.884, 7.767, 3.853], [0.985, 4.562, 3.859], [7.595, 0.637, 1.996], [4.972, 5.572, 2.911], [5.825, 9.035, 9.885]]}}, "structure_relaxed_by_dft": {"cubic_cell_side_angstrom": 10.647, "positions_angstrom": {"Al": [[3.703, 3.229, 9.595], [3.649, 0.723, 8.401]], "Ge": [[8.667, 3.246, 9.013], [1.359, 9.783, 9.174], [9.598, 6.646, 4.964], [2.783, 3.242, 6.444], [7.604, 5.838, 7.526], [8.514, 1.187, 5.435], [5.121, 1.585, 0.73], [9.97, 6.962, 0.811], [6.405, 4.626, 10.42], [10.4, 9.106, 2.863], [1.131, 6.498, 9.31]], "La": [[2.414, 0.332, 4.726], [7.922, 4.129, 2.718]], "O": [[6.82, 6.392, 3.423], [5.382, 3.193, 10.388], [4.572, 6.723, 4.446], [0.183, 7.155, 6.104], [3.499, 2.624, 4.929], [7.641, 9.626, 9.134], [3.597, 4.309, 2.688], [0.669, 8.088, 8.66], [9.005, 9.177, 6.843], [10.532, 5.767, 10.324], [4.806, 0.639, 4.044], [3.922, 1.399, 10.064], [1.425, 4.309, 5.689], [7.493, 1.909, 9.081], [5.486, 10.619, 8.537], [6.914, 0.681, 6.168], [8.97, 1.807, 1.871], [5.994, 6.07, 6.66], [9.91, 5.156, 4.092], [4.318, 9.095, 0.242], [3.868, 1.809, 1.984], [1.411, 2.012, 6.531], [5.814, 8.785, 6.071], [9.415, 8.311, 10.533], [6.668, 8.121, 0.742], [8.59, 6.985, 8.364], [2.373, 6.721, 10.568], [3.626, 2.579, 7.908], [3.173, 7.21, 7.261], [6.407, 8.761, 3.659], [2.983, 9.163, 2.672], [8.063, 6.398, 5.757], [10.308, 10.375, 8.921], [6.0, 5.299, 1.315], [8.099, 4.071, 10.537], [3.861, 0.145, 6.644], [0.474, 7.762, 1.922], [9.902, 0.216, 4.751], [5.208, 7.927, 8.591], [2.488, 3.752, 0.127], [8.652, 6.401, 1.792], [8.903, 2.58, 4.43], [1.246, 5.408, 7.988], [3.561, 4.911, 6.618], [9.215, 8.074, 3.983], [6.351, 2.195, 2.102], [5.791, 4.064, 3.793], [3.574, 6.742, 2.109], [1.024, 10.126, 6.703], [1.816, 0.889, 8.841], [8.665, 9.537, 2.103], [3.069, 9.504, 8.591], [6.287, 0.204, 0.637], [1.006, 5.062, 2.069], [8.308, 4.22, 7.578], [3.309, 8.786, 5.312], [3.98, 4.995, 9.221], [6.376, 5.576, 8.967], [0.91, 2.711, 3.497], [1.896, 6.268, 4.37], [1.617, 9.465, 0.23], [7.46, 0.477, 3.837], [9.1, 1.299, 7.113], [0.43, 0.1, 2.525], [10.317, 2.74, 8.988], [0.979, 8.911, 4.228]], "Ti": [[10.495, 9.193, 5.858], [4.569, 6.064, 7.988], [2.555, 5.113, 1.202], [2.858, 8.424, 0.972], [6.243, 7.218, 5.061], [7.5, 7.924, 2.274], [10.242, 1.538, 3.241], [0.277, 1.376, 7.868], [4.603, 2.638, 3.424], [1.944, 6.032, 6.39], [7.241, 0.44, 8.092], [4.089, 8.986, 7.113], [6.013, 10.258, 4.769], [9.228, 8.662, 8.752], [2.882, 7.798, 3.872], [1.016, 4.577, 3.841], [7.598, 0.615, 1.995], [4.969, 5.611, 2.917], [5.838, 9.064, 9.921]]}}, "run_times": ["melt and quench on the learned potential PET-MAD-S 1.6 (with VASP's single points, to correct its pressure), 6 runs (97 to 102 atoms): 7,145 to 12,545 s each on 4 vCPUs (AMD EPYC).", "r²SCAN+rVV10 relaxation in VASP, 6 runs (97 to 102 atoms): 611 to 2,698 s each on 16 vCPUs (AMD EPYC, Intel Xeon).", "r²SCAN response to a field in VASP, 4 runs (97 to 102 atoms): 2,455 to 3,629 s each on 16 vCPUs (AMD EPYC).", "r²SCAN+rVV10 force constants in VASP, 4 runs (97 to 102 atoms): 1,290 to 2,768 s each on 16 vCPUs (AMD EPYC, Intel Xeon).", "r²SCAN+rVV10 elastic constants in VASP, 6 runs (97 to 102 atoms): 2,533 to 3,428 s each on 16 vCPUs (AMD EPYC, Intel Xeon).", "HSE06 levels in VASP, 4 runs (97 to 102 atoms): 399 to 564 s each on 16 vCPUs (AMD EPYC).", "r²SCAN optical spectrum in VASP, 4 runs (97 to 102 atoms): 1,094 to 1,670 s each on 16 vCPUs (AMD EPYC)."]}